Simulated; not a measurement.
{"material": "amorphous SiO₂/largely crystalline HfO₂ with an oxide layer of Ge", "family": "dipole layers between amorphous silica and largely crystalline hafnia", "design": {"dopant": "Ge", "codopant": null, "share": 50}, "added_cations_1e14_per_cm2": {"Ge": 7.26}, "method": "Learned potentials made this structure. NEP89 quenched the two films, and PET-MAD relaxed them, and then, with every mass set to 25 u, melted the middle of the stack at 5000 K, held it at 3200 K for 4.5 ps, cooled it to 1400 K in 9 ps and then to 100 K, and relaxed it. r²SCAN at 500 eV (PAW, Γ point, dipole correction) then relaxed it for up to 12 steps, towards 0.12 eV/Å. Atoms tagged 0 stayed where the potentials put them, and those tagged 2 moved as one body. The undoped stacks' and crystalline oxides' values were calculated beforehand in the DFT code, with the same PAW files. A threshold shift is the vacuum step of a blank, which is the same stack with a layer of HfO₂, less this stack's.", "check_against_measurements": "This method missed its check: for six elements, differences between mean shifts were 0.32 V off, where 0.25 was allowed and predicting no change gives 0.44. That supports a large change's direction, and not its size. The other quantities are unchecked. No measured shift was compared for Ge.", "limits": "There is no silicon channel, gate metal or fixed charge, and the layer was put at the interface by hand. The potentials have no explicit long-range electrostatics. PET-MAD's energies favour large dipoles more than r²SCAN's do, so it probably exaggerates differences between layers. The slab's free faces can set its gap. The melt's height is fixed by an assumed volume for each oxide, which the added thickness mostly repeats.", "note": "This is one small glass. Its step scatters from glass to glass by 0.6 to 1.2 V, depending on the layer, so only the mean of many is a prediction. A state's shares are as the DFT code divides it among the atoms, and another division would give other shares.", "zero_of_the_shifts": "The blank only adds HfO₂ to HfO₂, which should shift nothing, yet its vacuum step lies 0.26 ± 0.05 V from that of the stack with no layer, for an unknown cause. So the zero of these shifts is unsure by about that much, and those from the blank were mostly more negative than the measured ones.", "threshold_shift_of_all_cells_V": {"mean": 0.011, "standard_error": 0.078, "cells": 122, "mean_from_the_stack_with_no_layer": 0.277}, "r2SCAN": {"vacuum_step_hafnia_less_silica_eV": -1.88, "slab_gap_eV": 4.118, "highest_filled_state_shares": {"O": 0.96, "Si": 0.03, "Hf": 0.0, "Ge": 0.01}, "lowest_empty_state_shares": {"O": 0.6, "Si": 0.01, "Hf": 0.12, "Ge": 0.27}, "threshold_shift_V": 0.272, "largest_force_left_eV_per_angstrom": 0.09, "dopants": {"Ge": {"effective_coordination_number": 4.12, "oxygen_bond_angstrom": 1.777, "share_of_its_oxygens_on_Si": 0.19, "share_of_its_oxygens_on_Hf": 0.58}}, "Si_O_Si_bridges": 45, "oxygens_on_one_Si": 6, "O_O_bonds": 0}, "structure_from_the_learned_potentials": {"cell_angstrom": [10.5, 10.5, 29.0], "elements": "O O O Si O Si O Si O O O Si Si O Si O Si O O Si O O O Si Si O O O Si Si O Si O Si O Si O Si O Si O O Si O Si O O O O Si O O O O O O O O O O Si O Si O Si O O O O O Si O Hf Hf O Hf O O O O O O Hf O Hf Hf O Hf O Hf O O O O O Hf Hf Hf O O Hf O Hf O O O O Hf Hf O O O Hf O O O Hf O O Hf O O O Hf O O O O O O Hf O Hf O O O Hf O O Hf O O Hf O O Ge O O O Ge Ge O O O Ge O O Ge Ge Ge O O O O O Ge O O", "tags": "111010011010001111101001000000111001010101100100101101010011110010001110222112122122121111221112111212121121212122121122212221212111212212121221111111111111111111111111", "positions_angstrom": [[2.431, 5.948, 9.843], [5.342, 2.329, 11.274], [4.736, 0.228, 9.806], [3.048, 6.274, 8.418], [5.587, 5.81, 9.812], [3.704, 4.766, 5.952], [3.866, 1.414, 7.463], [4.7, 0.847, 11.311], [5.307, 2.945, 13.757], [5.513, 8.206, 5.338], [6.282, 4.758, 12.19], [8.765, 9.824, 6.27], [5.03, 0.634, 8.28], [2.208, 0.648, 5.514], [2.419, 9.844, 11.481], [7.403, 9.993, 11.085], [5.623, 7.173, 8.916], [8.772, 8.134, 11.415], [8.446, 1.653, 9.82], [8.962, 6.721, 6.462], [3.467, 10.032, 14.438], [8.94, 5.704, 7.741], [10.147, 10.12, 5.426], [2.41, 5.102, 11.213], [7.987, 1.631, 8.257], [7.657, 6.452, 5.491], [0.04, 3.918, 8.899], [5.44, 9.821, 7.388], [5.764, 9.775, 5.781], [8.961, 4.293, 8.538], [3.105, 0.826, 11.641], [7.17, 8.353, 11.081], [1.046, 1.477, 9.261], [3.611, 1.467, 5.862], [2.461, 5.691, 5.35], [4.448, 9.264, 13.309], [8.666, 0.412, 7.46], [8.636, 2.861, 10.899], [1.766, 6.825, 7.596], [0.881, 10.346, 9.099], [6.324, 6.992, 7.535], [8.239, 4.212, 10.012], [6.178, 3.161, 12.394], [6.371, 1.542, 8.33], [6.106, 6.777, 5.93], [9.29, 0.215, 12.567], [8.414, 3.063, 7.608], [5.112, 5.533, 5.526], [2.057, 9.584, 9.931], [1.471, 6.856, 5.987], [6.56, 8.254, 9.601], [10.004, 9.951, 9.911], [4.819, 0.511, 5.186], [6.943, 0.605, 20.144], [8.879, 8.308, 6.867], [3.904, 5.527, 11.836], [3.632, 4.993, 7.573], [3.628, 3.132, 5.54], [2.823, 7.451, 15.973], [10.221, 2.823, 11.238], [9.047, 9.793, 11.232], [5.256, 8.111, 14.04], [1.202, 9.896, 5.932], [1.726, 8.403, 5.453], [5.435, 5.878, 11.418], [1.096, 9.805, 7.537], [4.09, 7.516, 8.616], [7.354, 10.024, 5.454], [7.73, 2.705, 12.237], [2.134, 3.582, 10.617], [0.787, 2.934, 9.98], [10.402, 6.494, 5.72], [4.132, 9.378, 23.38], [9.389, 9.374, 23.392], [5.279, 0.625, 23.814], [2.936, 9.278, 19.684], [6.67, 5.813, 18.449], [0.353, 2.373, 21.996], [3.907, 5.14, 17.799], [5.605, 5.877, 21.995], [5.275, 4.128, 23.809], [7.069, 7.722, 20.173], [4.128, 5.875, 23.38], [8.135, 2.374, 21.809], [5.944, 0.718, 18.173], [1.47, 0.625, 22.278], [9.503, 7.558, 19.309], [8.378, 9.559, 19.721], [10.138, 4.112, 14.313], [8.247, 5.799, 19.7], [0.356, 9.375, 21.997], [8.13, 5.877, 21.808], [1.615, 6.129, 18.071], [9.387, 5.701, 16.605], [2.428, 4.04, 13.375], [1.465, 7.624, 22.274], [6.275, 6.684, 15.011], [5.586, 4.009, 18.67], [8.082, 7.527, 14.953], [2.839, 0.63, 23.753], [0.949, 2.798, 16.023], [0.032, 7.62, 23.807], [2.896, 5.72, 19.676], [5.275, 7.626, 23.811], [0.168, 9.461, 14.877], [5.634, 7.38, 16.656], [8.093, 0.626, 23.771], [5.801, 7.853, 18.527], [4.13, 2.375, 23.382], [1.604, 8.99, 18.191], [2.878, 5.872, 21.791], [7.239, 4.774, 15.188], [1.466, 4.123, 22.275], [2.884, 9.386, 21.792], [1.738, 4.735, 15.713], [5.61, 9.378, 22.0], [2.682, 2.488, 19.508], [6.933, 4.066, 20.231], [2.836, 4.127, 23.748], [9.387, 2.371, 23.392], [0.35, 5.872, 21.992], [4.113, 7.411, 19.546], [8.09, 7.626, 23.765], [6.72, 4.126, 22.291], [0.032, 4.122, 23.81], [4.206, 4.168, 20.048], [2.883, 2.373, 21.791], [3.289, 2.486, 15.435], [2.836, 7.627, 23.743], [9.346, 4.202, 19.424], [8.45, 2.443, 19.676], [1.614, 7.564, 20.179], [9.384, 5.872, 23.391], [2.552, 0.269, 16.693], [8.089, 4.125, 23.765], [8.139, 9.383, 21.81], [1.705, 9.072, 16.073], [0.036, 0.622, 23.812], [4.649, 9.73, 18.76], [6.725, 0.627, 22.295], [4.497, 2.13, 18.571], [5.609, 2.376, 22.001], [6.72, 7.626, 22.292], [1.112, 9.818, 12.378], [7.046, 2.498, 18.195], [0.602, 7.51, 18.514], [4.343, 5.273, 15.159], [5.316, 10.437, 12.544], [9.441, 0.695, 19.444], [3.867, 3.77, 14.334], [3.836, 0.804, 15.662], [10.46, 8.043, 16.838], [7.18, 9.455, 18.122], [1.661, 4.139, 20.187], [2.982, 5.793, 16.438], [1.151, 5.67, 12.094], [9.49, 2.943, 16.504], [9.647, 7.114, 15.56], [0.194, 0.148, 13.609], [8.852, 4.318, 15.63], [1.619, 2.602, 17.849], [2.12, 0.614, 20.094], [0.776, 1.518, 14.482], [5.45, 0.686, 16.235], [3.451, 8.74, 12.114], [0.974, 5.179, 13.794], [6.219, 7.26, 11.875], [0.415, 6.775, 14.382]]}, "structure_after_r2SCAN": {"cell_angstrom": [10.5, 10.5, 29.0], "elements": "O O O Si O Si O Si O O O Si Si O Si O Si O O Si O O O Si Si O O O Si Si O Si O Si O Si O Si O Si O O Si O Si O O O O Si O O O O O O O O O O Si O Si O Si O O O O O Si O Hf Hf O Hf O O O O O O Hf O Hf Hf O Hf O Hf O O O O O Hf Hf Hf O O Hf O Hf O O O O Hf Hf O O O Hf O O O Hf O O Hf O O O Hf O O O O O O Hf O Hf O O O Hf O O Hf O O Hf O O Ge O O O Ge Ge O O O Ge O O Ge Ge Ge O O O O O Ge O O", "tags": "111010011010001111101001000000111001010101100100101101010011110010001110222112122122121111221112111212121121212122121122212221212111212212121221111111111111111111111111", "positions_angstrom": [[2.423, 5.959, 9.841], [5.375, 2.237, 11.31], [4.752, 0.197, 9.804], [3.048, 6.274, 8.418], [5.618, 5.788, 9.791], [3.704, 4.766, 5.952], [3.866, 1.414, 7.463], [4.736, 0.752, 11.332], [5.416, 2.801, 13.791], [5.513, 8.206, 5.338], [6.273, 4.671, 12.196], [8.765, 9.824, 6.27], [5.03, 0.634, 8.28], [2.208, 0.648, 5.514], [2.492, 9.709, 11.478], [7.489, 9.911, 11.145], [5.624, 7.169, 8.916], [8.858, 8.029, 11.333], [8.457, 1.634, 9.813], [8.962, 6.721, 6.462], [3.54, 9.819, 14.424], [8.94, 5.704, 7.741], [10.147, 10.12, 5.426], [2.46, 5.065, 11.169], [7.987, 1.631, 8.257], [7.657, 6.452, 5.491], [0.04, 3.918, 8.899], [5.44, 9.821, 7.388], [5.764, 9.775, 5.781], [8.961, 4.293, 8.538], [3.146, 0.701, 11.69], [7.25, 8.278, 11.057], [1.09, 1.462, 9.24], [3.611, 1.467, 5.862], [2.461, 5.691, 5.35], [4.537, 9.103, 13.281], [8.666, 0.412, 7.46], [8.677, 2.835, 10.885], [1.766, 6.825, 7.596], [0.925, 10.33, 9.102], [6.324, 6.992, 7.535], [8.26, 4.195, 10.024], [6.232, 3.07, 12.409], [6.371, 1.542, 8.33], [6.106, 6.777, 5.93], [9.421, 0.049, 12.616], [8.414, 3.063, 7.608], [5.112, 5.533, 5.526], [2.096, 9.545, 9.922], [1.471, 6.856, 5.987], [6.548, 8.251, 9.618], [10.06, 9.945, 9.934], [4.819, 0.511, 5.186], [7.018, 0.279, 20.203], [8.879, 8.308, 6.867], [3.94, 5.485, 11.8], [3.632, 4.993, 7.573], [3.628, 3.132, 5.54], [2.963, 7.208, 16.116], [10.263, 2.786, 11.212], [9.133, 9.693, 11.251], [5.34, 7.948, 14.029], [1.202, 9.896, 5.932], [1.726, 8.403, 5.453], [5.481, 5.817, 11.399], [1.096, 9.805, 7.537], [4.09, 7.516, 8.616], [7.354, 10.024, 5.454], [7.788, 2.656, 12.232], [2.183, 3.555, 10.56], [0.815, 2.917, 9.948], [10.402, 6.494, 5.72], [4.223, 9.044, 23.436], [9.48, 9.039, 23.448], [5.37, 0.29, 23.87], [3.029, 8.947, 19.74], [6.742, 5.48, 18.504], [0.444, 2.038, 22.051], [3.988, 4.839, 17.853], [5.696, 5.542, 22.051], [5.366, 3.793, 23.865], [7.139, 7.392, 20.22], [4.219, 5.54, 23.435], [8.226, 2.039, 21.865], [6.009, 0.387, 18.204], [1.561, 0.29, 22.333], [9.579, 7.229, 19.36], [8.445, 9.233, 19.77], [10.234, 3.94, 14.242], [8.318, 5.46, 19.745], [0.447, 9.04, 22.053], [8.221, 5.542, 21.864], [1.676, 5.82, 18.122], [9.446, 5.474, 16.565], [2.542, 3.863, 13.411], [1.556, 7.289, 22.329], [6.406, 6.506, 14.962], [5.648, 3.676, 18.73], [8.211, 7.353, 14.916], [2.93, 0.295, 23.808], [1.036, 2.565, 16.069], [0.123, 7.285, 23.863], [2.958, 5.397, 19.717], [5.366, 7.291, 23.866], [0.259, 9.233, 14.927], [5.821, 7.095, 16.663], [8.184, 0.291, 23.826], [5.885, 7.52, 18.56], [4.22, 2.04, 23.438], [1.694, 8.688, 18.251], [2.969, 5.537, 21.846], [7.356, 4.599, 15.053], [1.557, 3.788, 22.331], [2.975, 9.051, 21.848], [1.834, 4.471, 15.778], [5.701, 9.043, 22.056], [2.752, 2.154, 19.552], [7.005, 3.733, 20.286], [2.926, 3.792, 23.804], [9.478, 2.036, 23.448], [0.441, 5.538, 22.048], [4.191, 7.084, 19.589], [8.181, 7.291, 23.821], [6.811, 3.791, 22.347], [0.123, 3.787, 23.865], [4.276, 3.845, 20.098], [2.973, 2.038, 21.847], [3.403, 2.239, 15.478], [2.927, 7.292, 23.798], [9.405, 3.858, 19.471], [8.504, 2.106, 19.732], [1.692, 7.241, 20.233], [9.475, 5.537, 23.447], [2.652, -0.025, 16.734], [8.18, 3.79, 23.821], [8.23, 9.048, 21.865], [1.789, 8.79, 16.126], [0.127, 0.288, 23.868], [4.729, 9.401, 18.809], [6.815, 0.292, 22.35], [4.567, 1.794, 18.635], [5.7, 2.041, 22.057], [6.81, 7.292, 22.348], [1.226, 9.58, 12.424], [7.114, 2.162, 18.245], [0.679, 7.213, 18.558], [4.425, 5.05, 15.217], [5.372, 10.323, 12.547], [9.503, 0.366, 19.491], [3.951, 3.549, 14.391], [3.907, 0.542, 15.682], [10.537, 7.792, 16.896], [7.251, 9.129, 18.178], [1.739, 3.811, 20.242], [3.082, 5.524, 16.49], [1.24, 5.54, 12.132], [9.557, 2.735, 16.432], [9.753, 6.908, 15.564], [0.319, -0.08, 13.658], [8.95, 4.114, 15.54], [1.703, 2.305, 17.886], [2.206, 0.283, 20.151], [0.916, 1.293, 14.521], [5.514, 0.4, 16.276], [3.57, 8.605, 12.045], [1.099, 4.985, 13.805], [6.322, 7.169, 11.863], [0.611, 6.577, 14.481]]}, "run_times": ["melt and quench of 2 cells with the learned potential PET-MAD, 64 runs (168 atoms): 2,081 to 5,471 s each on 4 vCPUs (AMD EPYC, Intel Xeon).", "r²SCAN relaxation, 127 runs (168 atoms): 105 to 749 s each on 16 vCPUs (AMD EPYC, Intel Xeon).", "HSE06 single point, 4 runs (168 atoms): 431 to 1,491 s each on 16 vCPUs (AMD EPYC, Intel Xeon)."]}